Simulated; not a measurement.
{"formula": "TaFeGa", "space_group": "Imma", "property": "plasma frequency and Fermi velocity", "method": {"name": "r²SCAN", "program": "The DFT code and BoltzTraP2 26.3.1", "known_error": "In our tests on 28 metals, its plasma frequencies missed the measured ones by 13% in the median and were mostly too high, most of all in the magnets Fe and FeSn, at 1.7 and 2.6 times the measured."}, "notes": ["BoltzTraP2 interpolated the bands from 369 irreducible k-points. The sums over the Fermi surface are at 300 K, without spin–orbit coupling. The plasma frequency is Drude's, unscreened. All electrons are taken to have one mean free path λ, which isn't calculated. Correlations that make electrons heavier are left out.", "These are the figures of the magnetic order that is given, and can change much with that order.", "The remaining notes are on the crystal's structure and ground state.", "r²SCAN puts the magnetic metals Cr, Fe and Co too low in energy beside many of their compounds, so one that has been made can seem unstable, most of all where that element is among its competing phases.", "r²SCAN can give a metal moments that are too large, or that the real one lacks, and can choose the wrong order."], "caution": "The crystal's structure or ground state is in some doubt; see the notes after the results.", "values": {"plasma_frequency_eV": 3.56, "rms_fermi_velocity_1e5_m_per_s": 3.97, "resistivity_times_mean_free_path_1e-16_ohm_m2": 16.4, "lowest_plasma_frequency_eV": 3.27, "highest_plasma_frequency_eV": 3.76, "resistivity_times_mean_free_path_along_best_axis_1e-16_ohm_m2": 14.8, "resistivity_times_mean_free_path_along_worst_axis_1e-16_ohm_m2": 18.6, "spin_polarisation_of_current_percent": 9}, "structure": {"cell": {"a": 4.873, "b": 5.005, "c": 6.984}, "sites": [["Ta", "4e", 0, 0.25, 0.625], ["Fe", "4c", 0.25, 0.25, 0.25], ["Ga", "4a", 0, 0, 0]], "relaxed_in": "r²SCAN", "starting_structure": "a calculated one from the Alexandria database"}, "ground_state": {"method": "r²SCAN", "program": "dft", "energy_above_hull_meV_per_atom": 4, "magnetic_order": "ferromagnetic", "kind_of_order_is_decided_in_this_method": false}, "notes_on_the_results": {"notes": ["The plasma frequency is 3.76 eV along b, 3.61 along c and 3.27 along a, with a root mean square of 3.56.", "The resistivity times λ is 14.8 × 10⁻¹⁶ Ω m² along b, 16.3 along c and 18.6 along a, with a harmonic mean of 16.4.", "The mean plasma frequency is 2.63 eV for the majority spin and 2.39 eV for the minority spin, which add in squares. In these sums the two spins have 0.24 and 0.20 states per eV and atom, with root-mean-square velocities of 3.99 and 3.95 × 10⁵ m/s. With one relaxation time, the current's spin polarisation is 9%, in favour of the majority spin.", "The remaining notes are on the crystal's structure and ground state.", "The magnetic order is undecided, since the lowest states are too close to rank with confidence."]}, "run_times": {"this_property": ["r²SCAN single point with band energies, 3 runs (6 atoms, 1,152 k-points, spin-polarised): from 14 s (bands at 171 k-points) to 20 s (bands at 320 k-points) on 16 vCPUs (AMD EPYC), summing to 53 s.", "BoltzTraP2, band interpolation and Boltzmann transport, 2 runs (6 atoms, 9 bands): 8 s (171 irreducible k-points) and 10 s (369 irreducible k-points) on 4 vCPUs (AMD EPYC).", "Together these used 15 vCPU-minutes."]}}